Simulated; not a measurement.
{"formula": "Y8Si11", "space_group": "Imm2", "property": "dilute substitutional solute", "of": {"solute": "Ga"}, "method": {"name": "r²SCAN supercell, relaxed in a fixed cell and corrected for its strain", "program": "dft", "known_error": "In pure non-magnetic metals, plain r²SCAN missed 22 measured heats of solution by 0.13 eV on average and up to 0.5, 32 changes of volume by 0.6 Å³ and up to 3.8, with transition metals' the worst, and 18 bindings with a vacancy by 0.07 eV and up to 0.2, and all three heats at saturation were 0.3 to 0.7 eV too high; no compound was checked."}, "notes": ["An element's sites are numbered in the order in which the structure lists them."], "values": {"replaces": "Si", "site": ["Si", "4d", 0, 0.2968, 0.5587], "heat_of_solution_from_its_element_eV": -0.33, "chemical_potential_of_the_replaced_atom_for_that_heat_from_its_element_eV": -0.2, "heat_of_solution_at_saturation_eV": 0.07, "change_of_volume_Å3_per_solute_atom": 2.3}, "structure": {"cell": {"a": 4.233, "b": 7.671, "c": 24.01}, "sites": [["Y", "2a", 0, 0, 0], ["Y", "2a", 0, 0, 0.2731], ["Y", "2b", 0, 0.5, 0.0046], ["Y", "2b", 0, 0.5, 0.2754], ["Y", "4d", 0, 0.2503, 0.8717], ["Y", "4d", 0, 0.2565, 0.1437], ["Si", "2a", 0, 0, 0.3973], ["Si", "2a", 0, 0, 0.5912], ["Si", "2a", 0, 0, 0.6893], ["Si", "2b", 0, 0.5, 0.3993], ["Si", "2b", 0, 0.5, 0.6805], ["Si", "4d", 0, 0.247, 0.4595], ["Si", "4d", 0, 0.256, 0.747], ["Si", "4d", 0, 0.2968, 0.5587]], "relaxed_in": "r²SCAN", "starting_structure": "a calculated one from the Open Quantum Materials Database"}, "ground_state": {"method": "r²SCAN", "program": "dft", "energy_above_hull_meV_per_atom": 4, "magnetic_order": "none"}, "notes_on_the_results": {"notes": ["One atom of Ga took the place of one of Si or Y in a supercell of 76 atoms that repeats every 11.4 Å, and the atoms were relaxed in the fixed cell. Each of 14 unlike sites was calculated.", "Its heat of solution on Si8 is −0.33 eV, counted from α-Ga (space group Cmce), so dissolving it gives off heat. That is for the growth of the host that favours the solute most, with a chemical potential, counted from the element at 0 K, of −0.20 eV for Si, in equilibrium with solid Y₃Si₅ from our own calculations and solid YSi from the Materials Project. The heat would be −0.33 eV on Si2, −0.30 eV on Si3, −0.29 eV on Si6, −0.23 eV on Si5, −0.19 eV on Si1, −0.17 eV on Si4, −0.13 eV on Si7, 1.47 eV on Y5, 1.52 eV on Y2, 1.56 eV on Y4, 1.95 eV on Y1, 2.03 eV on Y6 and 2.27 eV on Y3, in the growth that favours each. At saturation the heat on Si8 is 0.07 eV, with chemical potentials, counted from the elements at 0 K, of −0.40 eV for Ga and −0.20 eV for Si, in equilibrium with solid Y₃Si₅ from our own calculations, solid YSi from the Materials Project and solid YGaSi from Alexandria. That heat depends on how stable solid Y₃Si₅ and solid YGaSi really are, for which only a predicted structure was used. The higher the heat at saturation, the less dissolves.", "With the Ga on Si8, relaxing moves the nearest atoms: 2 Si by 0.05 Å inwards. The Ga ends 0.26 Å off the site, and as nearest neighbours has 3 Si at 2.53 to 2.89 Å and 4 Y at 2.98 Å. By the cell's stress and the host's bulk modulus, each atom of Ga would swell the crystal by 2.3 Å³, or 11% of a mean atom's volume. This state has no moments, and no run started with one on the solute.", "On Si2 the Ga would change the volume by +3.3 Å³, and has 3 Si at 2.39 to 2.43 Å. On Si3 it would change the volume by +4.0 Å³, and has 3 Si at 2.37 to 2.42 Å. On Si6 it would change the volume by +3.3 Å³, and has 3 Si at 2.44 Å. On Si5 it would change the volume by +2.4 Å³, and has 2 Si at 2.55 Å and 4 Y at 3.02 Å. On Y5 it would change the volume by −4.4 Å³, ends 0.75 Å off the site, and has 1 Si at 2.52 Å.", "No site between the atoms was calculated. Each cell was relaxed again after the Ga had been pushed 0.3 Å off its place, so that no symmetry could hold it. That gained no more than 0.02 eV. A lower form may still have been missed. Zero-point motion and the entropy of vibrations are left out."]}, "run_times": {"this_property": ["Choice of a supercell: 2 s on 16 vCPUs (Intel Xeon).", "r²SCAN single point, 17 runs: from 39 s (19 atoms, 384 k-points) to 4.2 min (76 atoms, 96 k-points) on 16 vCPUs (AMD EPYC), summing to 49 min.", "r²SCAN relaxation in a fixed cell, 42 runs (76 atoms, 12 k-points): from 38 s (4 steps) to 87 s (10 steps) on 16 vCPUs, summing to 36 min.", "Together these used 23 vCPU-hours.", "Its runs, timed or not, include those on the perfect crystal, but not any shared ones behind its elements' energies and its competing phases."]}}